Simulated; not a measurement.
{"formula": "SiO2", "space_group": "P6_322", "property": "a calculation that gave no result", "of": {"calculation": "a search for hops in a learned potential", "settings": {"ion": "O", "by": "vacancy"}}, "method": {"name": "a search for hops in a learned potential, for the crystal as relaxed in r²SCAN", "program": "UPET 0.3.1, and the DFT code"}, "notes": ["The remaining notes are on the crystal's structure and ground state.", "The gap in r²SCAN is typically 20 to 30% too narrow, by our tests."], "caution": "The crystal's structure or ground state is in some doubt; see the notes after the results.", "structure": {"cell": {"a": 5.035, "c": 8.565}, "sites": [["Si", "4f", "1/3", "2/3", 0.063], ["O", "2c", "1/3", "2/3", 0.25], ["O", "6g", 0.4129, 0, 0]], "relaxed_in": "r²SCAN", "starting_structure": "a calculated one from the Materials Project"}, "ground_state": {"method": "r²SCAN", "program": "dft", "energy_above_hull_meV_per_atom": 13, "magnetic_order": "none"}, "notes_on_the_results": {"notes": ["No barrier is given for O by vacancies, since the search in the learned potential failed to reach the saddle of a hop that may decide the barrier, and a second search, in PET-OMat, gave no sound path either. So DFT had no sound path to calculate. The search ran in the learned potential PET-MAD, in a supercell of 96 atoms that repeats every 10.1 Å, with the crystal's lattice held. The vacancy and its saddles were then relaxed again in a cell of 288 atoms (17.4 Å), whose energies are given. The potential has no notion of charge. In PET-MAD the perfect supercell is slightly unstable: relaxed from small random shifts, its atoms end up to 0.36 Å from their sites, and its energy falls by 1.2 meV per atom, or 0.12 eV in all. The hops are those of the distorted supercell, with one of each kind standing for the rest. The vacancy is lowest at O2. It is 0.14 eV higher at O1. Energies are counted from the vacancy's lowest form. The vacancy's lowest hop is one from O2 to O2, of 2.63 Å along ⟨2 −1 0⟩, with its saddle at 4.79 eV in the smaller cell. A saddle that is given only for the smaller cell couldn't be followed into the larger. Of 3 candidate hops, 1 was followed to a saddle. As the potential relaxes them, without DFT, the hops that it followed to a saddle cross the crystal in the ab plane at 4.79 eV, which is at best an upper limit. That figure doesn't count as a value. Halfway along, and roughly relaxed by the potential in the smaller cell, one hop whose saddle wasn't reached lies at 1.68 eV. The search broke down there, so that is no result. Every barrier, place, length and energy here, but the perfect crystal's, comes from structures that the learned potential relaxed and DFT didn't. Fixed settings of the search for hops, unless a run says otherwise: BFGS relaxes the defect's forms to 0.015 eV/Å or for 150 steps, whichever comes first. Each hop is first relaxed halfway along, in up to 5 of the roomiest ways past the atoms in between. Only hops that may bear on a barrier, and a few more, get a band, by one of those ways. Another way gets one only if its middle lies below that band's top, so a lower way can be missed. A band starts with 5 to 9 images between its ends, and has springs of 1 eV/Å² and the improved tangent. FIRE moves it to 0.3 eV/Å or for 25 steps, and then, with its top image climbing and looser limits for the others, to 0.04 eV/Å or for 80 steps. A band that passes a resting place is split there. A top image that hasn't settled is then moved on its own, by BFGS. A hop is given up if its ends relax to other places, if over 0.12 eV/Å is left on its top image, or if an atom jumps over 2.2 Å between images. In a larger cell BFGS relaxes each form and saddle to 0.01 eV/Å or for 110 steps, with a saddle kept from moving along its unstable mode, or along its band if none is found. It counts as lost there if its fastest atom's distance to one of its 4 nearest neighbours changes by over 0.3 Å. Any band still running 120 minutes into the search is stopped, and so is any relaxation at 180 minutes. Fixed settings of the denser bands in PET-MAD: up to 12 hops that still have no saddle, and may decide the easiest path or the barrier that was asked for, get such bands from two starts, and keep the lower. Those have 7 to 35 images between their ends, whatever number the run has set, and springs of 5 eV/Å². FIRE moves them whole for up to 250 steps, and only then do their top images climb, by BFGS. They are given up 220 minutes into the search, and in this potential the search's other two limits on time are 180 minutes longer than usual. Within one search, any second potential only recalculates the energies, with no atom moved, and its figures aren't given here.", "The remaining notes are on the crystal's structure and ground state.", "The crystal lies 13 meV per atom above another structure of this formula, a measured one (COD 9005017) in space group P3_221."]}, "run_times": {"this_calculation": ["The learned potential PET-MAD, relaxations and nudged elastic bands for a vacancy's hops, then single points of the smaller cell in PET-OMat (95 atoms, at least 1 path, minima and saddles relaxed again with 287 atoms): 20 min on 16 vCPUs (AMD EPYC).", "The learned potential PET-OMat, relaxations and nudged elastic bands for a vacancy's hops, unfinished (95 atoms): 57 s on 16 vCPUs (AMD EPYC).", "Together these used 5.6 vCPU-hours."]}}